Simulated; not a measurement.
{"formula": "Ga2SiSe", "space_group": "I-42d", "property": "self-trapping of a carrier as a small polaron", "of": {"carrier": "hole"}, "method": {"name": "r²SCAN supercell at one k-point, searched from several distortions in PBEsol, with the carrier's self-interaction avoided by taking its energy from an orbital of the distorted, neutral cell and its forces from a run with a twentieth of it", "program": "VASP 6.6.1, with our DFT code for the permittivities", "known_error": "In 34 cases in oxides and halides, of which only three were free holes, it agreed with measurement on whether a carrier traps itself."}, "notes": ["A starting distortion around a single atom was calculated for Ga, Si and Se.", "The remaining notes are on the crystal's structure and ground state.", "The gap in r²SCAN is typically 20 to 30% too narrow, by our tests."], "values": {"trapping_energy_eV": 0.0}, "structure": {"cell": {"a": 5.679, "c": 11.481}, "sites": [["Ga", "8d", 0.2233, 0.25, 0.125], ["Si", "4a", 0, 0, 0], ["Se", "4b", 0, 0, 0.5]], "relaxed_in": "r²SCAN", "starting_structure": "a calculated one from the Alexandria database"}, "ground_state": {"method": "r²SCAN", "program": "our DFT code", "energy_above_hull_meV_per_atom": 37, "magnetic_order": "none"}, "notes_on_the_results": {"notes": ["The supercell has 48 atoms, and its images lie 10.7 Å apart. In that cell, at one mean-value k-point, away from Γ, VASP relaxed five starting distortions with PBEsol, in which none bound the hole, and then the likeliest of them with r²SCAN. In r²SCAN, at that k-point, the undistorted cell's highest filled orbital is 41% on Ga, 34% on Si and 25% on Se, counting only what lies within spheres about the atoms.", "No self-trapped hole was found. From the likeliest starting structure it spread too far to count as localised in both functionals, even when the forces that it exerts on the atoms were artificially increased. So the trapping energy is given as 0. A large polaron, wider than the cell, isn't ruled out."]}, "run_times": {"this_property": ["Our DFT code, r²SCAN single point (8 atoms, 75 k-points): 6 s on 4 vCPUs (AMD EPYC).", "Our DFT code, r²SCAN DFPT Γ-point phonons, permittivity and Born charges with their ground state (8 atoms, 147 k-points, further k-points of its own for the field's response): 42 s on 16 vCPUs (AMD EPYC)."]}}